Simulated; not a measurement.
{"formula": "ScZrCu2", "space_group": "P4/mmm", "property": "plasma frequency and Fermi velocity", "method": {"name": "r²SCAN", "program": "The DFT code and BoltzTraP2 26.3.1", "known_error": "In our tests on 28 metals, its plasma frequencies missed the measured ones by 13% in the median and were mostly too high, most of all in the magnets Fe and FeSn, at 1.7 and 2.6 times the measured."}, "notes": ["BoltzTraP2 interpolated the bands from 900 irreducible k-points. The sums over the Fermi surface are at 300 K, without spin–orbit coupling. The plasma frequency is Drude's, unscreened. All electrons are taken to have one mean free path λ, which isn't calculated. Correlations that make electrons heavier are left out.", "These are the figures of the magnetic order that is given, and can change much with that order.", "The remaining notes are on the crystal's structure and ground state.", "r²SCAN can give a metal moments that are too large, or that the real one lacks, and can choose the wrong order."], "values": {"plasma_frequency_eV": 3.75, "rms_fermi_velocity_1e5_m_per_s": 3.78, "resistivity_times_mean_free_path_1e-16_ohm_m2": 14.1, "lowest_plasma_frequency_eV": 3.03, "highest_plasma_frequency_eV": 4.06, "resistivity_times_mean_free_path_along_best_axis_1e-16_ohm_m2": 11.8, "resistivity_times_mean_free_path_along_worst_axis_1e-16_ohm_m2": 22.6}, "structure": {"cell": {"a": 3.237, "c": 6.54}, "sites": [["Sc", "1a", 0, 0, 0], ["Zr", "1b", 0, 0, 0.5], ["Cu", "2h", 0.5, 0.5, 0.2461]], "relaxed_in": "r²SCAN", "starting_structure": "a calculated one from the Alexandria database"}, "ground_state": {"method": "r²SCAN", "program": "dft", "energy_above_hull_meV_per_atom": 36, "magnetic_order": "antiferromagnetic"}, "notes_on_the_results": {"notes": ["The plasma frequency is 4.06 eV in the ab plane and 3.03 along c, with a root mean square of 3.75. On their own k-mesh, these sums have 0.64 states per eV and atom at the Fermi level.", "The resistivity times λ is 11.8 × 10⁻¹⁶ Ω m² in the ab plane and 22.6 along c, with a harmonic mean of 14.1.", "The remaining notes are on the crystal's structure and ground state.", "The crystal's relaxation began in space group Pmmm with 4 atoms in the primitive cell, and ended within 0.03 Å of the higher symmetry of space group P4/mmm."]}, "run_times": {"this_property": ["r²SCAN single point with band energies, 8 runs (8 atoms, 1,536 k-points, spin-polarised): from 21 s (bands at 70 k-points) to 39 s (bands at 320 k-points) on 16 vCPUs (AMD EPYC), summing to 4.3 min.", "BoltzTraP2, band interpolation and Boltzmann transport, 4 runs (8 atoms, 14 bands): from 7 s (70 irreducible k-points) to 13 s (900 irreducible k-points) on 4 vCPUs (AMD EPYC), summing to 36 s.", "Together these used 71 vCPU-minutes."]}}